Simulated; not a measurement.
{"material": "amorphous SiO₂/largely crystalline HfO₂ with an oxide layer of 50% Be and 50% In", "family": "dipole layers between amorphous silica and largely crystalline hafnia", "design": {"dopant": "Be", "codopant": "In", "share": 50}, "added_cations_1e14_per_cm2": {"Be": 3.63, "In": 3.63}, "method": "Learned potentials made this structure. NEP89 quenched the two films, and PET-MAD relaxed them, and then, with every mass set to 25 u, melted the middle of the stack at 5000 K, held it at 3200 K for 4.5 ps, cooled it to 1400 K in 9 ps and then to 100 K, and relaxed it. r²SCAN at 500 eV (PAW, Γ point, dipole correction) then relaxed it for up to 12 steps, towards 0.12 eV/Å. Atoms tagged 0 stayed where the potentials put them, and those tagged 2 moved as one body. The undoped stacks' and crystalline oxides' values were calculated beforehand in the DFT code, with the same PAW files. A threshold shift is the vacuum step of a blank, which is the same stack with a layer of HfO₂, less this stack's.", "check_against_measurements": "This method missed its check: for six elements, differences between mean shifts were 0.32 V off, where 0.25 was allowed and predicting no change gives 0.44. That supports a large change's direction, and not its size. The other quantities are unchecked. No measured shift was compared for Be. No measured shift was compared for In.", "limits": "There is no silicon channel, gate metal or fixed charge, and the layer was put at the interface by hand. The potentials have no explicit long-range electrostatics. PET-MAD's energies favour large dipoles more than r²SCAN's do, so it probably exaggerates differences between layers. The slab's free faces can set its gap. The melt's height is fixed by an assumed volume for each oxide, which the added thickness mostly repeats.", "note": "This is one small glass. Its step scatters from glass to glass by 0.6 to 1.2 V, depending on the layer, so only the mean of many is a prediction. A state's shares are as the DFT code divides it among the atoms, and another division would give other shares.", "zero_of_the_shifts": "The blank only adds HfO₂ to HfO₂, which should shift nothing, yet its vacuum step lies 0.26 ± 0.05 V from that of the stack with no layer, for an unknown cause. So the zero of these shifts is unsure by about that much, and those from the blank were mostly more negative than the measured ones. This layer's mean shift is negative from the blank and positive from the stack with no layer, so the calculation doesn't show which way it moves a threshold.", "threshold_shift_of_all_cells_V": {"mean": -0.078, "standard_error": 0.077, "cells": 125, "mean_from_the_stack_with_no_layer": 0.182}, "r2SCAN": {"vacuum_step_hafnia_less_silica_eV": -2.922, "slab_gap_eV": 2.451, "highest_filled_state_shares": {"O": 0.93, "Si": 0.03, "Hf": 0.0, "Be": 0.04, "In": 0.0}, "lowest_empty_state_shares": {"O": 0.5, "Si": 0.0, "Hf": 0.18, "Be": 0.0, "In": 0.32}, "threshold_shift_V": 1.1, "largest_force_left_eV_per_angstrom": 0.096, "dopants": {"Be": {"effective_coordination_number": 2.98, "oxygen_bond_angstrom": 1.576, "share_of_its_oxygens_on_Si": 0.54, "share_of_its_oxygens_on_Hf": 0.62}, "In": {"effective_coordination_number": 4.68, "oxygen_bond_angstrom": 2.129, "share_of_its_oxygens_on_Si": 0.5, "share_of_its_oxygens_on_Hf": 0.69}}, "Si_O_Si_bridges": 38, "oxygens_on_one_Si": 20, "O_O_bonds": 0}, "structure_from_the_learned_potentials": {"cell_angstrom": [10.5, 10.5, 28.0], "elements": "O O Si O O O O O O Si Si Si Si O O Si O Si O O O Si Si O O Si O O Si O O O O Si O Si Si O O Si O O O O O O O O Si O O O Si O O O O Si Si Si Si O Si Si O O O O O Si O O Hf O O Hf O Hf Hf O O O Hf Hf O O Hf O Hf O Hf O O O Hf O Hf O O O O O Hf O O O O O O O O O O O O O O O O Hf O O Hf Hf O O O Hf O O Hf Hf O O O Hf O O Hf Hf O Hf Hf Hf O O O Be Be Be O In In O O O In O O Be In O", "tags": "110010010100100011101110111010101001111001101001011001010110000100111010212121212121211122222212111112212222111211112111111211222211222212212122111111111111111111", "positions_angstrom": [[0.299, 2.618, 10.209], [4.48, 8.639, 9.789], [0.344, 5.976, 6.066], [9.718, 9.804, 5.255], [8.09, 2.296, 10.294], [4.152, 6.838, 7.753], [7.251, 0.693, 5.139], [9.051, 4.712, 10.765], [0.529, 8.757, 7.373], [6.764, 1.375, 10.495], [0.458, 9.596, 8.746], [3.5, 6.407, 6.326], [9.504, 6.958, 13.352], [6.832, 5.11, 6.616], [0.654, 3.058, 7.798], [5.507, 4.121, 6.485], [6.956, 10.498, 9.621], [9.037, 8.5, 10.977], [7.623, 5.629, 8.844], [6.113, 8.684, 7.759], [5.356, 1.882, 9.897], [4.334, 2.958, 9.282], [7.822, 5.722, 10.414], [4.323, 5.068, 5.869], [8.274, 9.616, 11.831], [0.586, 0.372, 13.348], [9.576, 0.602, 14.036], [5.189, 3.599, 7.993], [1.166, 2.085, 8.94], [5.562, 2.706, 5.613], [3.905, 6.434, 10.942], [8.28, 10.356, 7.342], [7.098, 2.941, 14.312], [6.818, 10.139, 8.026], [4.544, 0.043, 5.223], [4.823, 5.172, 11.384], [6.041, 1.825, 13.654], [1.479, 1.584, 13.927], [9.643, 9.132, 9.621], [5.759, 1.071, 5.776], [3.595, 9.379, 7.373], [0.022, 5.956, 14.1], [1.459, 7.573, 15.652], [9.48, 6.137, 6.996], [4.897, 5.267, 13.028], [8.721, 3.647, 7.346], [3.735, 7.748, 5.364], [1.689, 9.187, 9.705], [0.486, 8.895, 5.739], [9.657, 2.833, 12.43], [6.406, 5.249, 11.029], [1.92, 6.02, 6.544], [4.563, 8.34, 8.177], [7.954, 6.501, 13.114], [1.916, 9.595, 5.294], [4.135, 3.985, 10.541], [0.292, 7.362, 5.17], [4.197, 7.992, 11.241], [0.734, 3.743, 16.876], [8.717, 0.44, 5.871], [3.476, 9.358, 5.745], [0.119, 4.393, 5.588], [10.071, 3.192, 6.582], [9.396, 3.102, 10.897], [9.642, 1.796, 5.869], [0.574, 0.648, 8.369], [2.854, 8.617, 12.064], [0.838, 0.008, 11.836], [2.046, 3.018, 16.25], [8.234, 5.179, 7.483], [8.037, 7.3, 10.58], [5.866, 0.78, 7.372], [6.626, 5.892, 21.334], [7.941, 4.542, 17.869], [4.877, 7.005, 21.043], [5.232, 9.574, 15.684], [6.624, 4.519, 22.806], [4.639, 4.452, 18.697], [1.378, 3.228, 22.434], [5.213, 9.48, 17.698], [3.128, 4.519, 22.805], [7.035, 5.918, 15.457], [8.377, 8.478, 22.43], [3.026, 1.688, 15.172], [1.379, 9.733, 20.848], [8.732, 10.009, 16.623], [8.299, 6.471, 18.474], [5.106, 4.249, 16.766], [3.125, 5.892, 21.332], [3.126, 9.769, 22.806], [10.127, 0.645, 21.33], [10.126, 4.521, 22.807], [3.127, 2.078, 22.861], [6.627, 7.328, 22.859], [1.456, 10.133, 18.605], [1.378, 4.483, 20.85], [2.659, 8.422, 14.174], [6.198, 6.034, 19.146], [9.882, 3.525, 16.0], [6.832, 8.414, 15.055], [3.339, 6.046, 19.141], [8.375, 4.483, 20.851], [8.377, 3.228, 22.434], [2.682, 8.469, 18.544], [10.127, 2.08, 22.858], [3.126, 7.328, 22.857], [4.877, 1.757, 21.044], [10.127, 7.331, 22.858], [5.988, 2.879, 18.972], [3.491, 10.125, 14.747], [4.522, 2.267, 13.962], [8.375, 9.733, 20.846], [9.231, 8.147, 14.505], [0.022, 8.674, 18.169], [6.332, 0.408, 14.484], [3.096, 3.321, 19.034], [8.376, 7.008, 21.043], [1.276, 0.002, 16.692], [1.021, 5.383, 16.761], [6.897, 4.025, 16.129], [3.196, 0.583, 19.21], [6.966, 0.625, 19.141], [7.97, 2.716, 18.738], [6.626, 0.642, 21.334], [0.456, 3.359, 18.438], [7.393, 8.236, 18.77], [10.126, 9.771, 22.8], [1.378, 8.478, 22.43], [4.876, 9.73, 20.849], [1.378, 1.76, 21.043], [8.516, 9.81, 18.559], [6.026, 6.748, 13.769], [4.878, 4.481, 20.848], [6.627, 2.078, 22.86], [6.627, 9.769, 22.805], [4.877, 8.476, 22.433], [10.123, 6.116, 19.253], [8.376, 1.759, 21.042], [3.126, 0.642, 21.334], [10.408, 9.068, 16.064], [1.376, 7.008, 21.042], [4.983, 1.019, 18.436], [10.126, 5.893, 21.334], [4.878, 3.227, 22.432], [4.4, 7.749, 14.995], [10.076, 0.575, 19.223], [4.557, 1.15, 16.555], [0.735, 6.2, 15.442], [1.713, 9.453, 11.164], [1.628, 3.501, 19.449], [5.375, 8.074, 12.36], [9.321, 2.658, 14.323], [7.96, 9.765, 13.779], [6.488, 1.407, 12.144], [8.958, 7.168, 16.762], [7.62, 2.215, 16.961], [1.398, 6.829, 18.344], [2.818, 2.296, 9.042], [10.101, 7.693, 12.013], [7.955, 7.299, 15.594], [4.764, 7.869, 18.974], [0.958, 9.512, 14.206]]}, "structure_after_r2SCAN": {"cell_angstrom": [10.5, 10.5, 28.0], "elements": "O O Si O O O O O O Si Si Si Si O O Si O Si O O O Si Si O O Si O O Si O O O O Si O Si Si O O Si O O O O O O O O Si O O O Si O O O O Si Si Si Si O Si Si O O O O O Si O O Hf O O Hf O Hf Hf O O O Hf Hf O O Hf O Hf O Hf O O O Hf O Hf O O O O O Hf O O O O O O O O O O O O O O O O Hf O O Hf Hf O O O Hf O O Hf Hf O O O Hf O O Hf Hf O Hf Hf Hf O O O Be Be Be O In In O O O In O O Be In O", "tags": "110010010100100011101110111010101001111001101001011001010110000100111010212121212121211122222212111112212222111211112111111211222211222212212122111111111111111111", "positions_angstrom": [[0.357, 2.592, 10.215], [4.524, 8.632, 9.793], [0.344, 5.976, 6.066], [9.718, 9.804, 5.255], [8.131, 2.265, 10.244], [4.152, 6.838, 7.753], [7.251, 0.693, 5.139], [9.113, 4.65, 10.802], [0.529, 8.757, 7.373], [6.81, 1.34, 10.451], [0.458, 9.596, 8.746], [3.5, 6.407, 6.326], [9.687, 6.834, 13.253], [6.832, 5.11, 6.616], [0.654, 3.058, 7.798], [5.507, 4.121, 6.485], [6.985, 10.449, 9.62], [9.104, 8.421, 10.936], [7.621, 5.518, 8.881], [6.113, 8.684, 7.759], [5.402, 1.858, 9.871], [4.361, 2.921, 9.263], [7.879, 5.645, 10.438], [4.323, 5.068, 5.869], [8.365, 9.532, 11.816], [0.785, 0.217, 13.293], [9.81, 0.398, 14.074], [5.189, 3.599, 7.993], [1.192, 2.076, 8.92], [5.562, 2.706, 5.613], [4.016, 6.372, 10.89], [8.28, 10.356, 7.342], [7.246, 2.79, 14.247], [6.818, 10.139, 8.026], [4.544, 0.043, 5.223], [4.873, 5.096, 11.393], [6.178, 1.678, 13.609], [1.661, 1.438, 13.868], [9.65, 9.104, 9.592], [5.759, 1.071, 5.776], [3.595, 9.379, 7.373], [0.223, 5.832, 13.976], [1.65, 7.418, 15.599], [9.48, 6.137, 6.996], [4.899, 5.204, 13.041], [8.721, 3.647, 7.346], [3.735, 7.748, 5.364], [1.711, 9.128, 9.647], [0.486, 8.895, 5.739], [9.647, 2.666, 12.405], [6.48, 5.21, 11.139], [1.92, 6.02, 6.544], [4.563, 8.34, 8.177], [8.127, 6.378, 13.083], [1.916, 9.595, 5.294], [4.19, 3.918, 10.555], [0.292, 7.362, 5.17], [4.288, 7.923, 11.211], [0.963, 3.576, 16.797], [8.717, 0.44, 5.871], [3.476, 9.358, 5.745], [0.119, 4.393, 5.588], [10.071, 3.192, 6.582], [9.438, 3.033, 10.882], [9.642, 1.796, 5.869], [0.574, 0.648, 8.369], [2.93, 8.514, 12.006], [0.927, -0.098, 11.766], [2.272, 2.832, 16.212], [8.234, 5.179, 7.483], [8.087, 7.228, 10.566], [5.866, 0.78, 7.372], [6.898, 5.739, 21.218], [8.165, 4.35, 17.761], [5.149, 6.852, 20.927], [5.429, 9.402, 15.619], [6.896, 4.366, 22.69], [4.884, 4.26, 18.594], [1.65, 3.075, 22.318], [5.496, 9.305, 17.637], [3.4, 4.366, 22.689], [7.212, 5.767, 15.4], [8.649, 8.325, 22.314], [3.193, 1.477, 15.136], [1.651, 9.58, 20.731], [8.948, 9.834, 16.526], [8.576, 6.268, 18.326], [5.293, 4.051, 16.66], [3.397, 5.739, 21.215], [3.398, 9.616, 22.69], [10.399, 0.492, 21.214], [10.398, 4.368, 22.691], [3.399, 1.925, 22.745], [6.899, 7.175, 22.743], [1.725, 9.987, 18.478], [1.65, 4.33, 20.734], [2.896, 8.225, 14.09], [6.434, 5.868, 19.014], [10.107, 3.337, 15.947], [7.029, 8.248, 14.987], [3.592, 5.888, 19.025], [8.647, 4.33, 20.735], [8.649, 3.075, 22.318], [2.941, 8.317, 18.39], [10.399, 1.927, 22.742], [3.398, 7.175, 22.74], [5.149, 1.604, 20.927], [10.399, 7.178, 22.742], [6.244, 2.697, 18.848], [3.703, 9.929, 14.667], [4.666, 2.111, 13.944], [8.647, 9.58, 20.73], [9.443, 8.014, 14.425], [0.277, 8.547, 18.029], [6.499, 0.262, 14.426], [3.346, 3.156, 18.97], [8.648, 6.854, 20.926], [1.557, -0.108, 16.568], [1.251, 5.206, 16.629], [7.08, 3.875, 16.027], [3.449, 0.425, 19.107], [7.252, 0.457, 19.031], [8.238, 2.512, 18.578], [6.898, 0.489, 21.217], [0.695, 3.225, 18.368], [7.7, 8.033, 18.658], [10.398, 9.618, 22.684], [1.65, 8.325, 22.314], [5.148, 9.577, 20.733], [1.65, 1.607, 20.927], [8.795, 9.624, 18.457], [6.177, 6.6, 13.694], [5.15, 4.328, 20.732], [6.899, 1.925, 22.743], [6.899, 9.616, 22.689], [5.149, 8.323, 22.316], [10.398, 5.989, 19.13], [8.648, 1.606, 20.926], [3.398, 0.489, 21.218], [10.647, 8.964, 15.923], [1.648, 6.855, 20.925], [5.25, 0.829, 18.348], [10.398, 5.74, 21.218], [5.15, 3.074, 22.316], [4.599, 7.567, 15.005], [10.34, 0.433, 19.106], [4.758, 0.938, 16.494], [0.916, 6.044, 15.33], [1.791, 9.338, 11.1], [1.881, 3.365, 19.349], [5.431, 7.983, 12.383], [9.482, 2.454, 14.306], [8.142, 9.629, 13.763], [6.56, 1.303, 12.088], [9.221, 6.951, 16.622], [7.842, 2.031, 16.811], [1.658, 6.684, 18.142], [2.845, 2.276, 9.019], [10.214, 7.601, 11.91], [8.174, 7.133, 15.481], [5.026, 7.659, 18.829], [1.215, 9.341, 14.098]]}, "run_times": ["melt and quench of 2 cells with the learned potential PET-MAD, 64 runs (162 atoms): 2,107 to 5,176 s each on 4 vCPUs (AMD EPYC, Intel Xeon).", "r²SCAN relaxation, 128 runs (162 atoms): 114 to 849 s each on 16 vCPUs (AMD EPYC, Intel Xeon).", "HSE06 single point, 4 runs (162 atoms): 663 to 802 s each on 16 vCPUs (Intel Xeon)."]}